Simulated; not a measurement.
{"formula": "ZrO1.75S0.25", "space_group": "P2_1/c", "property": "random alloy", "of": {"alloy": "Zr(O1-xSx)2", "x": 0.125}, "method": {"name": "r²SCAN on a special quasirandom cell of 120 atoms, at 0 K and without the entropy of mixing; the gap is HSE06's without spin–orbit coupling, self-consistent on one k-point, plus what a dense mesh adds in the end members, and with degenerate band edges averaged", "program": "The DFT code, and icet 4.0 for the arrangement", "known_error": "In our tests on 150 semiconductors to which it gave 1 to 4 eV, HSE06 missed the measured gap by 0.3 eV on average, and was up to about 1 eV too narrow in ionic ones."}, "notes": ["S is spread evenly over 2 kinds of site, though real atoms may prefer one.", "The formation energy is relative to ω-Zr (lower in r²SCAN than its usual form), O₂ molecules and orthorhombic S₈.", "Our list of phases has no other structure of this formula, so none was compared.", "Coordinates of k are in the reciprocal axes of the conventional cell."], "caution": "Some of these results are doubtful; see the notes after them.", "values": {"band_gap_eV": 3.57, "band_gap_with_spin_orbit_eV": 3.57, "gap_type": null, "bowing_at_this_x_eV": null, "end_members_gaps_in_this_structure_eV": {"ZrO2": 5.21, "ZrS2": 1.46}, "mixing_energy_meV_per_atom": 127.5, "interaction_parameter_eV_per_shared_site": 1.749, "formation_energy_eV_per_atom": -3.364, "density_g_per_cm3": 5.45, "volume_Å3_per_atom": 12.92, "volume_above_vegards_law_percent": 1.4}, "structure": {"cell": {"a": 5.275, "b": 5.381, "c": 5.508, "beta": 97.42}, "sites": [["Zr", "4e", 0.2279, 0.0396, 0.2939], [{"O": 0.875, "S": 0.125}, "4e", 0.0506, 0.7424, 0.5257], [{"O": 0.875, "S": 0.125}, "4e", 0.4226, 0.153, 0.6678]], "relaxed_in": "r²SCAN", "starting_structure": "one between the relaxed ZrO2 and ZrS2, both begun in the structure of ZrO2, which is a measured one from the Crystallography Open Database"}, "ground_state": {"method": "r²SCAN", "program": "dft", "energy_above_hull_meV_per_atom": 142}, "notes_on_the_results": {"notes": ["The cell didn't keep the structure that is given, since its atoms moved up to 1.0 Å from their sites, so its values are those of a distorted form.", "The valence top has only 13% of its weight at Γ and the conduction bottom has only 10% of its weight near k = (0.36, 0.29, −0.48). So the gap is neither direct nor indirect, and may be that of an impurity level within ZrO2's gap.", "The bowing has no value, since a band edge is unlike the end members'. Taken as they stand, the gaps would give 13.88 eV.", "That figure is of the gap from Γ to near k = (0.36, 0.29, −0.48), which is 5.54 eV in ZrO2 and 1.94 in ZrS2.", "Among measured and predicted phases the hull is of ZrO2 (P2_1/c) and ZrOS (P2_13), and lies 14 meV per atom below the end members in this structure, from which the mixing energy is taken.", "The structure is the supercell's average, in ZrO2's symmetry, and the atoms lie up to 1.03 Å from its sites. A learned potential took the relaxation's first steps, and DFT finished it."]}, "run_times": {"this_property": ["r²SCAN single point, 7 runs (12 atoms): from 7 s (150 k-points) to 32 s (36 k-points, spin-polarised) on 4 vCPUs, summing to 2.3 min.", "r²SCAN relaxation, 3 runs (12 atoms): from 20 s (3×3×3 k-mesh, 9 steps) to 70 s (72 k-points, 6 steps) on 4 vCPUs, summing to 1.9 min.", "r²SCAN relaxation (120 atoms, 2×2×2 k-mesh, 9 steps): 21 min on 16 vCPUs (AMD EPYC).", "r²SCAN single point with band energies, 3 runs: from 5 s (12 atoms, 72 k-points, bands at 148 k-points) to 4.7 min (120 atoms, 1 k-point, bands at 5 k-points) on 16 vCPUs, summing to 5.0 min.", "r²SCAN single point with band energies, 6 runs (12 atoms): from 6 s (72 k-points, bands at 31 k-points) to 22 s (36 k-points, bands at 49 k-points) on 4 vCPUs, summing to 61 s.", "The learned potential PET-MAD, first guess at the structure, which DFT may not use (12 atoms): 16 s on 4 vCPUs (AMD EPYC).", "The learned potential PET-MAD, relaxations of the shaken end members, with the choice of their supercell (120 atoms): 81 s on 4 vCPUs (AMD EPYC).", "HSE06 single point with band energies, 4 runs (12 atoms, bands at 4 k-points): from 26 s (10 k-points) to 2.7 min (72 k-points) on 16 vCPUs (AMD EPYC), summing to 5.3 min.", "icet and the learned potential PET-MAD, search for a special quasirandom structure, and its relaxation to start DFT from (120 atoms): 2.5 min on 4 vCPUs (AMD EPYC).", "r²SCAN+SOC single point with band energies, 2 runs (12 atoms, 10 k-points, bands at 4 k-points): 39 to 65 s each on 4 vCPUs (AMD EPYC).", "HSE06 single point with unfolded bands (120 atoms, 1 k-point, bands at 4 k-points): 49 min on 16 vCPUs (AMD EPYC).", "Together these used 22 vCPU-hours.", "Its runs, timed or not, include those on its pure end members."]}}